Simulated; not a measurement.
{"formula": "V6MnFe", "space_group": "P4/mmm", "property": "magnetic ordering temperature, exchange couplings and magnons", "method": {"name": "r²SCAN linear response, with a classical Monte Carlo", "program": "The DFT code and UppASD 6.0.2"}, "notes": ["The spins are turned slightly, with all the electrons free to relax, and the energy is mapped on E = −Σ J e·e over pairs of unit vectors, so a positive J favours parallel spins.", "The Curie–Weiss temperature is much rougher than an ordering temperature, and can have the wrong sign where couplings compete.", "A coupling's neighbours are the number of such pairs that an atom of its first site has, on average.", "An element's sites are numbered as they come in the structure.", "The remaining notes are on the crystal's structure and ground state.", "r²SCAN puts the magnetic metals Cr, Fe and Co too low in energy beside many of their compounds, so one that has been made can seem unstable, most of all where that element is among its competing phases.", "r²SCAN can give a metal moments that are too large, or that the real one lacks, and can choose the wrong order."], "caution": "Some of these results are doubtful; see the notes after them.", "structure": {"cell": {"a": 4.157, "c": 5.88}, "sites": [["V", "1a", 0, 0, 0], ["V", "1d", 0.5, 0.5, 0.5], ["V", "4i", 0, 0.5, 0.2506], ["Mn", "1b", 0, 0, 0.5], ["Fe", "1c", 0.5, 0.5, 0]], "relaxed_in": "r²SCAN", "starting_structure": "a calculated one from the Open Quantum Materials Database"}, "values": {"curie_temperature_K": 640, "mean_field_temperature_K": 1040, "curie_weiss_temperature_K": -1720, "model_keeps_the_order": true, "magnon_bandwidth_meV": 478, "mean_spins_with_what_they_induce_μB": {"V1": 1.42, "V2": 1.32, "V3": 1.0, "Mn": 1.74, "Fe": 1.63}, "chief_couplings": [{"pair": "V2–V3", "distance_Å": 2.54, "neighbours": 8, "spins": "opposed", "J_meV": -23.5}, {"pair": "V3–Mn", "distance_Å": 2.54, "neighbours": 2, "spins": "opposed", "J_meV": -72.0}, {"pair": "V1–V3", "distance_Å": 2.55, "neighbours": 8, "spins": "opposed", "J_meV": -24.6}, {"pair": "V3–Fe", "distance_Å": 2.55, "neighbours": 2, "spins": "opposed", "J_meV": -56.6}, {"pair": "V1–Mn", "distance_Å": 2.94, "neighbours": 2, "spins": "parallel", "J_meV": 0.49}, {"pair": "V1–Fe", "distance_Å": 2.94, "neighbours": 4, "spins": "parallel", "J_meV": -4.0}, {"pair": "V3–V3", "distance_Å": 2.94, "neighbours": 6, "spins": "parallel", "J_meV": -14.9}, {"pair": "Mn–Fe", "distance_Å": 4.16, "neighbours": 8, "spins": "parallel", "J_meV": -19.8}, {"pair": "Fe–Fe", "distance_Å": 4.16, "neighbours": 4, "spins": "parallel", "J_meV": -28.1}]}, "ground_state": {"method": "r²SCAN", "program": "dft", "energy_above_hull_meV_per_atom": 32, "magnetic_order": "ferrimagnetic"}, "notes_on_the_results": {"notes": ["In this calculation it is a metal.", "All of one atom's couplings add up to: V1 +275, V2 +251, V3 +191, Mn +459, Fe +281 meV. In such a sum each counts as positive where it favours this order. The model fades them out between 12 and 24 Å, and each sum is of the faded ones, though the chief couplings are given whole. In the model, parallel spins lie 358 meV per spin above this order, with the structure held.", "In the model this order is stable against every small turn, so no spiral, canting or other order lies lower.", "Pairs with the small moments of V3 carry 78% of the couplings. Such moments change their size as they turn, which the model leaves out, so the temperatures are rough. Couplings that oppose this order cancel 48% of those that favour it. The Monte Carlo's figure is sensitive to errors in that share. In a ferrimagnet the Curie–Weiss temperature describes only the susceptibility far above the transition, and says little about the transition itself.", "The magnons are from linear spin-wave theory without anisotropy, and the stiffness D of ħω = Dq² is 657 meV Å². That is an exchange stiffness A of 5.5 pJ/m. But the long waves depend too much on distant couplings for that to be given as a value. The higher magnons would be broadened by the electrons' spin flips.", "The response is on a k-mesh of 864 points, with a smearing of 0.1 eV.", "A metal's distant couplings converge slowly. In our test on 142 metals of up to 16 atoms, by the force theorem, a k-mesh 1.5 times as fine, with the couplings faded out by 36 Å, changed the mean-field temperature by a median 1%. It changed those stiffnesses and magnon speeds that we would give as values by a median 3%, and one in ten by over 14%, and it reversed the order's stability against small turns in 9 of the metals."]}, "run_times": {"this_property": ["r²SCAN single point (8 atoms, 150 k-points, spin-polarised, light settings): 7 s on 4 vCPUs (Intel Xeon).", "r²SCAN single point with exchange couplings (8 atoms, 864 k-points, spin-polarised): 10 min on 8 vCPUs (Intel Xeon).", "UppASD, classical Heisenberg Monte Carlo temperature scan with the model's ground state and spin waves (8 spins and 18,288 couplings per cell, supercells of some thousands of spins): 15 min on 4 vCPUs (AMD EPYC).", "Together these used 2.4 vCPU-hours."]}}